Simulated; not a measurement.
{"formula": "Mg8Pt2Au", "space_group": "C2/m", "property": "orbital make-up of the electronic states", "method": {"name": "r²SCAN, with Löwdin's projections of the states", "program": "our DFT code", "known_error": "In our tests on 61 crystals, our DFT code and VASP agreed within 0.05 eV on a centre and 1 point on a share nine times in ten, but another choice of orbitals often changes a share by 10 to 60% of itself, and typically moves a centre by 0.1 eV, or by 0.3 for an early metal's d and 0.7 for a metal's p."}, "notes": ["Our DFT code projects the states on free atoms' orbitals, made orthogonal by Löwdin's method, and our own script averages over energy, so counts and shares are approximate.", "A shell's centre is the mean energy of the middle 80% of its filled states, over all its element's atoms, and its marks are the means around their 10% and 90% points. Its count includes its share of the bonds, so a formally empty shell has one too.", "Energies are from the Fermi level, and states are counted down to −12 eV. A shell may have gaps between its marks, so its centre is a mean and needn't be a level. Weight in a distant band can pull a mark far out, and the centre too.", "Densities of states are of both spins, and are converged to about 5%, except beside narrow peaks and in dips. Those at the Fermi level are averaged over about 0.1 eV, so beside a steep edge they take in its tail.", "These states are calculated without spin–orbit coupling, which would split Au 5d and Pt 5d."], "caution": "Some of these results are doubtful; see the notes after them.", "values": {"filled_shells": {"Pt 5d": {"electrons_per_atom": 9.5, "centre_eV": -3.42, "lower_mark_eV": -4.1, "upper_mark_eV": -2.5}, "Au 5d": {"electrons_per_atom": 9.8, "centre_eV": -5.22, "lower_mark_eV": -5.6, "upper_mark_eV": -4.6}}, "states_at_the_fermi_level_per_eV_per_atom": 0.34, "mean_states_per_eV_per_atom_in_ranges_from_the_fermi_level": {"−1.5 to 0 eV": 0.33, "−0.3 to 0 eV": 0.35, "0 to 0.3 eV": 0.32, "0 to 1.5 eV": 0.31}, "shares_at_the_fermi_level_percent": {"Pt 5d": 7, "Au 5d": 1, "the rest": 92}, "states_at_the_fermi_level_per_eV_per_atom_of_its_element": {"Pt 5d": 0.13, "Au 5d": 0.041}}, "structure": {"cell": {"a": 15.508, "b": 4.462, "c": 6.474, "beta": 111.71}, "sites": [["Mg", "4i", 0.1038, 0, 0.4506], ["Mg", "4i", 0.1696, 0, 0.9413], ["Mg", "4i", 0.3045, 0, 0.7139], ["Mg", "4i", 0.4755, 0, 0.2328], ["Pt", "4i", 0.3197, 0, 0.3172], ["Au", "2a", 0, 0, 0]], "relaxed_in": "r²SCAN", "starting_structure": "a calculated one from the Alexandria database"}, "ground_state": {"method": "r²SCAN", "program": "our DFT code", "energy_above_hull_meV_per_atom": 24, "magnetic_order": "none"}, "notes_on_the_results": {"notes": ["Within 1.5 eV of the Fermi level the density of states, per eV and atom and averaged over about 0.1 eV, is highest (0.36) at −0.75 eV. Within 1.5 eV of the Fermi level it is lowest (0.25) at −1.45 eV.", "The rest of the states lies in shells that aren't named, such as most elements' outer s, or in no orbital, as between the atoms. At the Fermi level it is so large that the named shells are a poor description. Most metals' empty p shells aren't projected on, so their neighbours' counts and shares take in part of that weight."]}, "run_times": {"this_property": ["Our DFT code, r²SCAN single point with density of states (11 atoms, 384 k-points, 2,816-point k-mesh for the density of states): 55 s on 16 vCPUs (AMD EPYC)."]}}